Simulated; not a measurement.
{"formula": "Ce3O4Br", "space_group": "Cmcm", "property": "refractive index and optical absorption", "method": {"name": "r²SCAN+U by independent particles, moved to HSE06's gap, without excitons, local fields, phonons or spin–orbit coupling", "program": "dft", "known_error": "We have no test on magnets, and in our tests on 54 other crystals with direct gaps over 1.2 eV, it missed the refractive index measured below the gap by 3% on average."}, "notes": ["Spin–orbit coupling, which is left out, splits a partly filled f shell, and may change the gap and this spectrum markedly.", "The onsets share the error of HSE06's gap. We have no test on such magnets, and in our tests on 44 magnetic insulators of 3d metals HSE06 missed the measured gap by 0.7 eV on average.", "The remaining notes are on the crystal's structure and ground state.", "In our tests on UO₂, CeO₂ and CeF₃, the gap in r²SCAN+U was about 1 to 3 eV too narrow (against the measured gaps in Chen and Kaltsoyannis, J. Phys. Chem. C 126, 11426, 2022; Lukens et al., Chemical Science, 2023; and Itoh et al., Journal of Luminescence, 2009).", "r²SCAN+U can choose the wrong magnetic order, or give one to a crystal that really has none."], "caution": "Some of these results are doubtful; see the notes after them.", "values": {"refractive_index_at_long_wavelengths": 1.92, "electronic_permittivity": 3.7, "refractive_index_at_589_nm": 1.96, "refractive_index_at_589_nm_by_polarisation": {"along a": 1.97, "along b": 1.96, "along c": 1.97}, "birefringence_at_long_wavelengths": 0.007, "birefringence_at_589_nm": 0.011, "abbe_number": 29, "onset_of_direct_absorption_at_1_per_μm_eV": 3.22, "onset_above_band_gap_eV": 0.37, "onset_of_direct_absorption_at_10_per_μm_eV": 6.49, "direct_absorption_at_589_nm_per_μm": 0, "efficiency_of_an_ideal_solar_cell_0.5_μm_thick_by_direct_absorption_percent": 3.0}, "structure": {"cell": {"a": 4.249, "b": 12.393, "c": 12.26}, "sites": [["Ce", "4c", 0, 0.3795, 0.25], ["Ce", "8f", 0, 0.3205, 0.6017], ["O", "4c", 0, 0.5641, 0.25], ["O", "4c", 0, 0.8017, 0.25], ["O", "8f", 0, 0.2664, 0.0903], ["Br", "4a", 0, 0, 0]], "relaxed_in": "r²SCAN+U (U = 1 eV on Ce)", "starting_structure": "a guess, made by putting other elements into another crystal's structure, and relaxing or resizing it with learned potentials"}, "ground_state": {"method": "r²SCAN+U", "program": "dft", "energy_above_hull_meV_per_atom": 0, "magnetic_order": "ferromagnetic", "kind_of_order_is_decided_in_this_method": false}, "notes_on_the_results": {"notes": ["Every transition is moved up by 1.58 eV, which makes the least direct gap 2.85 eV, as in HSE06. That is also its band gap.", "The transition across r²SCAN+U's least direct gap, at Γ, is forbidden or nearly so: its Kane energy 2|p|²/m is under 0.01 eV. No transition at that point up to 3.0 eV higher has a mean Kane energy of 1 eV.", "Direct absorption that is under 1 per μm, but can still matter in a thick piece, begins at the least direct gap of 2.85 eV.", "Some polarisation reaches 1 per μm at 3.05 eV, and at 3.34 eV all of them do, a spread of 0.29 eV. By axis, it is first reached at 3.05 eV along a, 3.34 eV along b and 3.22 eV along c. In between, the strongest absorption falls back to 1.8 per μm, at 3.22 eV.", "Up to 10 eV, the mean ε₂, smoothed by 0.1 eV, has peaks of 0.43 at 3.5 eV, 0.30 at 5.2 eV and 4.8 at 7.8 eV.", "Sunlight (AM1.5G) offers 2.7 mA/cm² above the band gap of 2.85 eV, of which a film 500 nm thick on a mirror, with no reflection at its front, absorbs 1.3. With only the radiative loss of a perfect absorber with that gap, a film's efficiency would be 3.0%. That is as uncertain as the absorption near the edge.", "The shift exceeds the gap that it corrects, so the strength of the absorption near the edge is uncertain. Where that absorption is strong, the index is uncertain too, even at long wavelengths. In a magnet one shift for all transitions is crude, and those within an ion's own shell, which colour many such crystals, are missing. r²SCAN+U misplaces the f levels of Ce, so the transitions from or to them are unreliable.", "The remaining notes are on the crystal's structure and ground state.", "The magnetic order is undecided, since the lowest states are too close to rank with confidence.", "The gap depends on the order: in r²SCAN+U and on the same k-points, another state, with opposed spins and no net moment, has a gap that is 0.10 eV wider."]}, "run_times": {"this_property": ["HSE06 single point with band energies (16 atoms, 24 k-points, bands at 3 k-points, spin-polarised): 7.4 min on 16 vCPUs (Intel Xeon).", "r²SCAN+U single point with independent-particle optics, 2 runs (16 atoms, 162 k-points, spin-polarised): 61 s (1 k-point for the optics, 95 empty bands) and 12 min (135 empty bands, k·p interpolation between the k-points) on 16 vCPUs (AMD EPYC).", "Together these used 5.4 vCPU-hours."]}}